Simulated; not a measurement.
{"formula": "Pd6Au2Sn", "space_group": "P4_2/mnm", "property": "band gap", "method": {"name": "HSE06, without phonons or spin–orbit coupling", "program": "dft", "known_error": "In our tests HSE06 closed several narrow gaps, of up to 0.3 eV, and an optical one of 0.75 eV. A zero can also be false where the real crystal has a lower symmetry."}, "values": {"band_gap_eV": 0.0, "band_gap_with_spin_orbit_eV": null}, "structure": {"cell": {"a": 8.327, "c": 4.16}, "sites": [["Pd", "4f", 0.3507, 0.3507, 0], ["Pd", "8i", 0.0138, 0.333, 0], ["Au", "4g", 0.314, 0.686, 0], ["Sn", "2a", 0, 0, 0]], "relaxed_in": "r²SCAN", "starting_structure": "a calculated one from the Alexandria database"}, "ground_state": {"method": "r²SCAN", "program": "dft", "energy_above_hull_meV_per_atom": 45, "band_gap_eV": 0.0, "band_gap_with_spin_orbit_eV": 0.0, "magnetic_order": "none"}, "notes_on_the_results": {"notes": ["HSE06 with spin–orbit coupling wasn't run, since so plain a metal would have no gap with it either."]}, "run_times": {"this_property": ["HSE06 single point with band energies (18 atoms, 64 k-points, bands at 8 k-points): 37 s on 16 vCPUs (AMD EPYC)."]}}